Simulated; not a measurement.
{"formula": "Ba3P2S8", "space_group": "P-3m1", "property": "Seebeck coefficient against doping and temperature", "of": {"carriers": "electrons"}, "method": {"name": "Boltzmann equation at a constant relaxation time, on HSE06's bands with spin–orbit coupling, as our own script fitted them to its levels and r²SCAN's", "program": "The DFT code and BoltzTraP2 26.3.1", "known_error": "In our only tests with gaps over 1 eV in r²SCAN, on three oxides and TiCoSb, whose gaps reach 2.2 eV, it fell short of all 14 measured coefficients, typically by a third. Our checks add no k-points between the lines that a note describes, so a value can occasionally be off by several times what they show, above all where many bands cross near an edge, as in a supercell."}, "notes": ["Each mass is that of one parabolic band with as many electrons and the same conductivity or Seebeck coefficient.", "The values without an axis are for grains of all orientations side by side.", "While one sign of carrier conducts, the coefficient depends on how the relaxation time changes with energy, and not on its length. The second set of values has scattering in proportion to the density of states, which in doped crystals missed measurements by more, nearly always falling short, and sometimes had the wrong sign.", "Doping only moves the Fermi level in the static crystal's bands, which is crude at 10²¹ per cm³. Phonon drag and polarons are left out, and whether the crystal can be so doped or so heated isn't calculated.", "The remaining notes are on the crystal's structure and ground state.", "The gap in r²SCAN+rVV10 is typically 20 to 30% too narrow, by our tests."], "values": {"net_doping_per_cm3": [1e+18, 1e+19, 1e+20, 1e+21], "seebeck_coefficient_microvolt_per_K": {"300 K": [-407, -218, -89, -21], "600 K": [-517, -322, -151, -44], "900 K": [-578, -381, -196, -67]}, "seebeck_coefficient_with_scattering_by_density_of_states_microvolt_per_K": {"300 K": [-348, -160, -29, 5], "600 K": [-441, -247, -87, -2], "900 K": [-503, -307, -131, -12]}, "seebeck_coefficient_by_axis_microvolt_per_K": {"a": {"300 K": [-412, -224, -97, -20], "600 K": [-526, -332, -159, -41], "900 K": [-586, -389, -202, -63]}, "c": {"300 K": [-387, -194, -38, -41], "600 K": [-464, -268, -88, -94], "900 K": [-518, -321, -138, -135]}}, "conductivity_over_relaxation_time_1e18_per_ohm_m_s": {"300 K": [0.056, 0.55, 4.7, 27], "600 K": [0.048, 0.48, 4.3, 27], "900 K": [0.042, 0.42, 3.9, 26]}, "conductivity_over_relaxation_time_by_axis_1e18_per_ohm_m_s": {"a": {"300 K": [0.066, 0.66, 6.1, 39], "600 K": [0.061, 0.61, 5.7, 38], "900 K": [0.056, 0.56, 5.3, 37]}, "c": {"300 K": [0.034, 0.33, 1.8, 3.3], "600 K": [0.022, 0.21, 1.4, 4.0], "900 K": [0.015, 0.14, 1.1, 4.9]}}, "fermi_level_above_the_conduction_band_bottom_eV": {"300 K": [-0.06, 0.01, 0.13, 0.46], "600 K": [-0.18, -0.05, 0.1, 0.45], "900 K": [-0.32, -0.14, 0.06, 0.43]}, "conductivity_mass_in_electron_masses": {"300 K": [0.51, 0.52, 0.6, 1.1], "600 K": [0.58, 0.59, 0.66, 1.1], "900 K": [0.66, 0.67, 0.72, 1.1]}, "seebeck_mass_in_electron_masses": {"300 K": [0.51, 0.52, 0.68, 0.69], "600 K": [0.6, 0.61, 0.66, 0.73], "900 K": [0.64, 0.64, 0.67, 0.77]}, "highest_power_factor_over_relaxation_time_1e10_W_per_m_K2_s": {"300 K": 3.7, "600 K": 9.9, "900 K": 16}, "doping_at_that_power_factor_per_cm3": {"300 K": 1e+20, "600 K": 1e+20, "900 K": 2e+20}, "seebeck_coefficient_at_that_power_factor_microvolt_per_K": {"300 K": -85, "600 K": -141, "900 K": -155}, "with_a_coefficient_of_at_least_100_microvolt_per_K": {"highest_power_factor_over_relaxation_time_1e10_W_per_m_K2_s": {"300 K": 3.6}, "doping_at_that_power_factor_per_cm3": {"300 K": 7e+19}, "seebeck_coefficient_at_that_power_factor_microvolt_per_K": {"300 K": -100}}, "gap_of_these_bands_eV": 2.99}, "structure": {"cell": {"a": 6.623, "c": 8.668}, "sites": [["Ba", "1a", 0, 0, 0], ["Ba", "2d", "1/3", "2/3", 0.3688], ["P", "2d", "1/3", "2/3", 0.7828], ["S", "2d", "1/3", "2/3", 0.0149], ["S", "6i", 0.1689, 0.8311, 0.692]], "relaxed_in": "r²SCAN+rVV10", "starting_structure": "a calculated one from the Materials Project"}, "ground_state": {"method": "r²SCAN+rVV10", "program": "dft", "energy_above_hull_meV_per_atom": 0, "magnetic_order": "none"}, "notes_on_the_results": {"notes": ["The bands are r²SCAN's, corrected by a fit to HSE06's own levels at 37 k-points. Near the edges the fit misses a point that is left out of it by about 2 meV, on average.", "The bands have a gap of 2.99 eV, against a gap of 2.32 eV in r²SCAN with spin–orbit coupling.", "Within 0.3 eV of their bottom, the conduction bands have minima at A (one valley). Valleys with a barrier of under 15 meV between them count as one. Where two bands cross, the interpolation can make the crossing look like a valley.", "The sums count the calculated bands' states within 1.2 eV of the band edges, with BoltzTraP2's limit on the Fermi function's argument (fd._FD_XMAX) set to 60. For the second set, our script finds the mean squared velocity at each energy in bins of 0.005 meV, on up to eight randomly shifted k-meshes.", "BoltzTraP2 interpolated the bands from 221 k-points that symmetry leaves distinct, and misses further points near the edges by about 1 meV. The crystal's lattice planes lie up to 8.7 Å apart, so each k-point near a band edge was put on a line of 16 across the zone, at right angles to those planes. As a check, the sums were repeated with lines of half as many, and with a Fourier series that is smoother from one line to the next, each time with other random shifts. That changes the given tables of Seebeck coefficients and conductivities by 2% or less, with a coefficient's size taken as at least 86 μV/K and at most 500.", "The highest power factor is sought among the dopings of 10¹⁷ to 10²¹ per cm³ that give the coefficient the carriers' own sign, and leave the Fermi level within 0.5 eV of the gap. At 300 K its coefficient is under 100 μV/K in size, so the carriers' own conduction of heat would leave a poor thermoelectric."]}, "run_times": {"this_property": ["r²SCAN single point, 2 runs (13 atoms): 6 s (36 k-points) and 9 s (144 k-points) on 4 vCPUs (AMD EPYC).", "r²SCAN single point with band energies, 2 runs (13 atoms, 36 k-points): 7 s (bands at 12 k-points) and 13 s (bands at 46 k-points) on 4 vCPUs (AMD EPYC).", "r²SCAN+SOC single point with band energies, 5 runs (13 atoms, 36 k-points): from 9 s (bands at 6 k-points) to 93 s (bands at 146 k-points) on 16 vCPUs, summing to 2.6 min.", "Gaussian-process model of a hybrid's correction to the bands, 3 runs: 1 s each on 4 vCPUs (AMD EPYC), summing to 3 s.", "HSE06+SOC single point with band energies, 2 runs (13 atoms, 18 k-points, light settings): 2.4 min (bands at 13 k-points) and 2.4 min (bands at 18 k-points) on 16 vCPUs (AMD EPYC).", "BoltzTraP2, band interpolation and Boltzmann transport, 3 runs (13 atoms, 10 bands): from 13 s (125 irreducible k-points) to 15 s (221 irreducible k-points) on 4 vCPUs (AMD EPYC), summing to 42 s.", "BoltzTraP2, band interpolation and search for valleys (13 atoms, 10 bands, 81 irreducible k-points): 4 s on 4 vCPUs (AMD EPYC).", "Together these used 2.0 vCPU-hours."]}}